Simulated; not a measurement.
{"formula": "PtZnSn", "space_group": "F-43m", "property": "relaxed structure and formation energy", "method": {"name": "r²SCAN", "program": "our DFT code", "known_error": "On alloys and other crystals with few anions or none in our tests, it missed measured formation enthalpies by 0.05 eV per atom and volumes by 1.5% on average. Its competing phases and elements may have used any of our builds. Put on one zero, their energies agreed within 0.13 meV per atom in nine of ten, but about one magnetic run in fifty ended in another state."}, "notes": ["A learned potential took the relaxation's first steps, and DFT finished it. No distortion of lower symmetry was looked for, except any that an order of spins or orbitals brings, so the crystal may be unstable against one.", "The values with spin–orbit coupling rest on a further run, with no atom moved. All the others leave it out. In our tests on six compounds, our DFT code and VASP differed by 0.01 eV per atom on average in the coupling's effect on the formation energy.", "The hull is built from a list of measured and predicted phases of these elements, in the same method. Most of those were relaxed by a learned potential and then loosely by DFT, which in a few left the potential's cell as it was.", "In our tests the cohesive energies of 22 transition metals missed by 0.4 eV per atom on average, and a compound carries its elements' errors in proportion.", "The states at the Fermi level are averaged over about 0.1 eV.", "The formation energy is relative to fcc Pt, hcp Zn and grey Sn.", "Our list of phases has no other structure of this formula, so none was compared.", "r²SCAN puts grey tin, the reference for Sn, about 0.1 eV per atom too far below white tin, the metal (against the real difference in Mehl et al., arXiv:2010.07168). So a metal's formation energy can be about 0.1 eV too high for each Sn atom, as our fit to measured intermetallics also finds, with a wide scatter. That changes its energy above the hull only where elemental Sn is a competing phase."], "values": {"formation_energy_eV_per_atom": -0.493, "energy_above_hull_meV_per_atom": 8, "cohesive_energy_eV_per_atom": 3.96, "band_gap_eV": 0.0, "states_at_fermi_level_per_eV_per_atom": 0.36, "unenhanced_sommerfeld_coefficient_mJ_per_K2_per_mol_of_atoms": 0.86, "density_g_per_cm3": 10.75, "volume_Å3_per_atom": 19.52, "magnetic_order": "none", "formation_energy_with_spin_orbit_eV_per_atom": -0.474, "band_gap_with_spin_orbit_eV": 0.0, "states_at_fermi_level_with_spin_orbit_per_eV_per_atom": 0.37, "dimensions_of_bonding": 3, "is_polar": false, "nearest_neighbours_Å": {"Pt–Sn": 2.67, "Pt–Zn": 2.67}, "neighbours": {"Pt": "4 Zn at 2.67 Å and 4 Sn at 2.67 Å", "Zn": "4 Pt at 2.67 Å and 6 Sn at 3.08 Å", "Sn": "4 Pt at 2.67 Å and 6 Zn at 3.08 Å"}, "lowest_mixture_of_other_formulas": [{"formula": "Pt2Zn3Sn2", "space_group": "P6_3/mmc", "share_of_atoms": 0.778, "formation_energy_eV_per_atom": -0.471, "structure_is_from": "the Materials Project"}, {"formula": "PtSn", "space_group": "P6_3/mmc", "share_of_atoms": 0.222, "formation_energy_eV_per_atom": -0.607, "structure_is_from": "the Materials Project"}], "energy_above_that_mixture_meV_per_atom": 8}, "structure": {"cell": {"a": 6.164}, "sites": [["Pt", "4a", 0, 0, 0], ["Zn", "4c", 0.25, 0.25, 0.25], ["Sn", "4d", 0.75, 0.75, 0.75]], "relaxed_in": "r²SCAN", "before_relaxation": {"source": "a calculated one from the Open Quantum Materials Database", "space_group": "F-43m", "cell": {"a": 6.232}, "sites": [["Pt", "4a", 0, 0, 0], ["Zn", "4c", 0.25, 0.25, 0.25], ["Sn", "4d", 0.75, 0.75, 0.75]]}}, "notes_on_the_results": {"notes": ["The relaxed crystal is itself among the listed phases, one from OQMD.", "No lower state came from starting with parallel spins."]}, "run_times": {"relaxation_and_ground_state": ["The learned potential PET-MAD, first guess at the structure, which DFT may not use (3 atoms): 15 s on 4 vCPUs (AMD EPYC).", "Our DFT code, r²SCAN single point, 4 runs (3 atoms): from 5 s (8×8×8 k-mesh, light settings) to 8 s (6×6×6 k-mesh, spin-polarised) on 4 vCPUs (AMD EPYC), summing to 25 s.", "Our DFT code, r²SCAN relaxation, 2 runs (3 atoms, 4 steps): 7 s (9×9×9 k-mesh) and 15 s (15×15×15 k-mesh) on 4 vCPUs (AMD EPYC).", "Our DFT code, r²SCAN single point with band energies (3 atoms, 9×9×9 k-mesh, bands at 132 k-points): 6 s on 4 vCPUs (AMD EPYC).", "Our DFT code, r²SCAN single point with density of states (3 atoms, 13×13×13 k-mesh): 9 s on 4 vCPUs (AMD EPYC).", "Our DFT code, r²SCAN+SOC single point with density of states (3 atoms, 13×13×13 k-mesh): 24 s on 4 vCPUs (AMD EPYC).", "Together these used 6.7 vCPU-minutes."]}}